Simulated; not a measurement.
{"formula": "BiS2", "space_group": "C2/m", "property": "point defect", "of": {"defect": "O on S's site", "site": ["S", "4i", 0.1565, 0, 0.8409]}, "method": {"name": "HSE06 supercell at one k-point, with the atoms held where r²SCAN+rVV10 left them after a search in PBEsol, and corrected for its size", "program": "VASP 6.6.1, with our DFT code for the band gap and the permittivities, and pydefect 0.10.1 for the correction", "known_error": "This sort of defect wasn't checked systematically, but donors' levels deeper than 0.1 eV were 0.3 eV from measured ones on average, and anion vacancies' 0.5 eV."}, "notes": ["Charges from +4 to −2 were calculated, in a supercell of 48 atoms whose images lie 10.0 Å apart. There, at one mean-value k-point, away from Γ, VASP relaxed 25 defect structures with PBEsol, and then, with r²SCAN+rVV10, the best at each charge that the defect held. A relaxation stops, often at its first step in the second functional, once it is predicted to gain under 4 meV more in the first or 8 meV in the second, and that gain is counted. One that runs out of steps may have up to 50 meV left. The size correction (after Kumagai and Oba) uses a static permittivity of 18 to 112 by axis. Of three sites it is on the one that is lowest at a charge of 0, by 0.38 and 0.53 eV in PBEsol. Its other charges were started only there, and on another site its levels may differ. Of the four sites that S has, only three were calculated.", "The remaining notes are on the crystal's structure and ground state.", "Without spin–orbit coupling, the gap in r²SCAN+rVV10 of a compound of Pb, Bi or Po can be far wider than the real one, as it is in PbTe and Bi₂Te₃.", "With spin–orbit coupling a gap in r²SCAN+rVV10 is usually too narrow, so it needn't be nearer the real one than the gap without."], "caution": "Some of these results are doubtful; see the notes after them.", "structure": {"cell": {"a": 15.835, "b": 4.021, "c": 11.403, "beta": 127.46}, "sites": [["Bi", "4i", 0.1053, 0, 0.3844], ["Bi", "4i", 0.203, 0, 0.1047], ["S", "4i", 0.1565, 0, 0.8409], ["S", "4i", 0.2866, 0, 0.6509], ["S", "4i", 0.4229, 0, 0.4653], ["S", "4i", 0.4642, 0, 0.052]], "relaxed_in": "r²SCAN+rVV10", "starting_structure": "a calculated one from the Materials Project"}, "values": {"host_band_gap_eV": 1.69, "stable_charges": [4, 0], "transition_levels": [{"charges": "+4/0", "above_valence_band_eV": 0.3, "below_conduction_band_eV": 1.39}]}, "ground_state": {"method": "r²SCAN+rVV10", "program": "our DFT code", "energy_above_hull_meV_per_atom": 11, "magnetic_order": "none"}, "notes_on_the_results": {"notes": ["VASP then ran HSE06 on five of the defect's structures and on the perfect cell, with the atoms held. Those are the states that were stable in r²SCAN or might become so, and the hybrid hasn't tested any other charge. The valence-band top is the perfect cell's highest level, moved by r²SCAN's step from its k-point to the true top, and the gap of 1.7 eV is HSE06's by our DFT code. These values leave out spin–orbit coupling, which narrows the ground state's gap by 0.40 eV.", "As the Fermi level rises through the gap, the defect's charge goes from +4 to 0. (+4/0) lies 0.30 eV above the valence-band top and 1.39 eV below the conduction-band bottom. It takes more than one electron at once (negative U), and there the charge +3 lies 0.23 eV higher, +2 lies 0.18 eV higher and +1 lies 1.37 eV higher. No negative state was found to be stable in the gap.", "Counting from the valence-band top, the study from r²SCAN+rVV10's energies, in the same gap, has (+4/0) at 0.17 eV.", "At a charge of 0, it has 3 Bi at 2.21 to 2.34 Å, where S had 3 Bi at 2.63 to 2.78 Å, and lies 0.6 Å off the site. At a charge of +4, it has 1 S at 1.52 Å and 1 Bi at 2.80 Å, where S had 3 Bi at 2.63 to 2.78 Å (of which 2 Bi are now 4.23 to 5.23 Å away), and lies 2.4 Å off the site, and 2 Bi atoms have moved 0.6 to 0.8 Å off their sites.", "At a charge of +3, HSE06 leaves a force of 1.5 eV/Å, net of any in the perfect cell, on an atom of a localised state that misses being stable by 0.23 eV, so that state might gain up to some tenths of an eV by relaxing.", "That near the valence-band top, and at so high a charge, (+4/0) may not lie in the gap at all, given the error of the correction for the cell's size.", "At a charge of +4 it has moved so far that it is really an interstitial beside a vacancy. An electron that might trap itself beside it wasn't sought. Only the nearest neighbours are listed, so longer bonds may be left out."]}, "run_times": {"this_property": ["Our DFT code, r²SCAN single point, 2 runs (12 atoms): 6 s (40 k-points) and 11 s (135 k-points) on 4 vCPUs.", "Our DFT code, r²SCAN single point with band energies, 3 runs (12 atoms, 40 k-points): from 6 s (bands at 63 k-points) to 8 s (bands at 87 k-points) on 16 vCPUs (AMD EPYC), summing to 21 s.", "Our DFT code, r²SCAN single point with band energies, 2 runs (12 atoms): 9 s (81 k-points, bands at 4 k-points) and 11 s (40 k-points, bands at 26 k-points) on 4 vCPUs (AMD EPYC).", "Our DFT code, HSE06 single point with band energies (12 atoms, 81 k-points, bands at 8 k-points): 4.2 min on 16 vCPUs (AMD EPYC).", "Our DFT code, r²SCAN DFPT Γ-point phonons, permittivity and Born charges with their ground state (12 atoms, 60 k-points, further k-points of its own for the field's response): 75 s on 16 vCPUs (AMD EPYC).", "Our DFT code, r²SCAN DFPT Γ-point phonons with their ground state (12 atoms, 240 k-points): 70 s on 16 vCPUs (AMD EPYC).", "pydefect, finite-size charge corrections, 45 runs: 2 to 6 s each on 4 vCPUs, summing to 2.2 min.", "Its runs, timed or not, include those on the perfect crystal, and the semilocal search for the defect's structures."]}}